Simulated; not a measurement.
{"formula": "CaNi5P2", "space_group": "Immm", "property": "electric field gradients and quadrupole couplings", "method": {"name": "r²SCAN", "program": "our DFT code", "known_error": "In our tests on 74 crystals, none a known magnet or with a U, 83 quadrupole couplings lay typically 10% from the measured ones, but small ones can be far off, and in four salts with nearly degenerate d orbitals Fe's Mössbauer splittings were mostly 1.6 to 3 times too large."}, "notes": ["The gradients are for atoms at rest. Vzz is the tensor's principal value of largest size. A coupling is the size of eQVzz/h, for the isotope's tabulated quadrupole moment Q (Stone, IAEA, INDC(NDS)-0833, 2021). A site's number counts its element's sites in the structure's order.", "The gradients are those of the magnetic state, whose order, uneven filling of the orbitals or slight distortion can give a site a gradient or an asymmetry that the structure's symmetry forbids. Where it makes a site's atoms differ, the largest is given. An NQR line leaves out the hyperfine field of that order, which would split it."], "caution": "Some of these results are doubtful; see the notes after them.", "values": {"sites": {"Ca": {"Vzz_1e21_V_per_m2": 0.76, "asymmetry": 0.46, "Vzz_axis": "along c", "isotope": "43Ca", "quadrupole_coupling_size_MHz": 0.751, "highest_NQR_line_MHz": 0.157}, "Ni1": {"Vzz_1e21_V_per_m2": 1.14, "asymmetry": 0.32, "isotope": "61Ni", "quadrupole_coupling_size_MHz": 4.48, "highest_NQR_line_MHz": 2.28}, "Ni2": {"Vzz_1e21_V_per_m2": -1.8, "asymmetry": 0.32, "isotope": "61Ni", "quadrupole_coupling_size_MHz": 7.05, "highest_NQR_line_MHz": 3.58}, "P": {"Vzz_1e21_V_per_m2": 2.76, "asymmetry": 0.42}}}, "structure": {"cell": {"a": 3.612, "b": 6.434, "c": 8.831}, "sites": [["Ca", "2a", 0, 0, 0], ["Ni", "2d", 0.5, 0, 0.5], ["Ni", "8l", 0, 0.1878, 0.3435], ["P", "4j", 0.5, 0, 0.2553]], "relaxed_in": "r²SCAN", "starting_structure": "a calculated one from the Open Quantum Materials Database"}, "ground_state": {"method": "r²SCAN", "program": "our DFT code", "energy_above_hull_meV_per_atom": 6, "magnetic_order": "ferromagnetic", "kind_of_order_is_decided_in_this_method": false}, "notes_on_the_results": {"notes": ["The gradient at Ni1 and Ni2 is less sure than the known error says. In our repeats of gradients over 0.3 × 10²¹ V/m² that passed our other checks, our DFT code's and VASP's sizes differed by over a quarter at 17 of 48 sites of Ni and 12 of 44 of Ir, against 4% of all others.", "At Ni1, Ni2 and P, a coarser mesh of k-points may change the gradient by up to a quarter, or by 0.04 × 10²¹ V/m² where it is small.", "The remaining notes are on the crystal's structure and ground state.", "The magnetic order is undecided, since the lowest states are too close to rank with confidence. DFT often gives a metal weak moments that the real one lacks, so this one's may not be real."]}, "run_times": {"this_property": ["Our DFT code, r²SCAN single point with electric field gradients, 2 runs (8 atoms, spin-polarised): 79 s (1,944 k-points) and 2.8 min (4,320 k-points) on 16 vCPUs (AMD EPYC)."]}}